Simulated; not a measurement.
{"formula": "Ba3GeO", "space_group": "I4/mcm", "property": "surface energy and band edges", "of": {"face": "(0 0 1)", "terminations": ["BaGe, with Ba2O at 2.69 Å beneath it as cut", "Ba2O, with BaGe at 2.69 Å beneath it as cut"]}, "method": {"name": "r²SCAN+rVV10 on a slab", "program": "dft"}, "notes": ["The slab's two sides differ, so its energy and stress are their means, and any pair of numbers is in the order of the terminations.", "The slab is bare and stoichiometric. A learned potential (PET-OMat) chose its cut."], "caution": "Some of these results are doubtful; see the notes after them.", "values": {"mean_surface_energy_J_per_m2": null, "ionisation_energy_eV": null, "electron_affinity_eV": null}, "structure": {"cell": {"a": 7.524, "c": 10.747}, "sites": [["Ba", "4a", 0, 0, 0.25], ["Ba", "8h", 0.1987, 0.6987, 0], ["Ge", "4b", 0, 0.5, 0.25], ["O", "4c", 0, 0, 0]], "relaxed_in": "r²SCAN+rVV10", "starting_structure": "a calculated one from the Open Quantum Materials Database", "slab": {"atoms": 40, "thickness_A": 21.5, "surface_cell": {"a": 7.52, "b": 7.52, "gamma": 90.0}}}, "ground_state": {"method": "r²SCAN+rVV10", "program": "dft", "energy_above_hull_meV_per_atom": 9, "magnetic_order": "none"}, "notes_on_the_results": {"notes": ["Those differ slightly, which adds to the error of any difference between the runs, and can by itself fail a check.", "As cut, the slab seems to have an electric field inside, from a polar cut or from charge that passes between its sides, and it wasn't relaxed. Another termination of this face needn't have one. Such a field tilts a slab's levels, and makes its energy depend on its thickness. So its figures are unreliable, and none is given as a value.", "The cut breaks 7.1 Ba–Ge (3.42 Å) and 3.5 Ba–O (2.69 Å) bonds per nm², besides 7.1 Ba–Ge (4.18 Å) contacts, for the two new faces together.", "The remaining notes are on the crystal's structure and ground state.", "The crystal lies 9 meV per atom above another structure of this formula, one from the Materials Project in space group Pnma.", "In r²SCAN+rVV10, a gap as narrow as this crystal's is often half the real one, or less."], "on_the_method": {"known_error": "None applies, since it gives no value."}}, "run_times": {"this_property": ["The learned potential PET-OMat, first guess at the structure, which DFT may not use (10 atoms): 10 s on 4 vCPUs (AMD EPYC).", "The learned potential PET-OMat, screening and relaxations of candidate slabs, 3 runs (at most 128 atoms): from 45 s (1 face) to 7.2 min (12 faces) on 16 vCPUs, summing to 10 min.", "r²SCAN+rVV10 relaxation in a fixed cell, 8 runs (cell with vacuum): from 23 s (30 atoms, 9 k-points, 6 steps) to 2.6 min (80 atoms, 15 k-points, 4 steps) on 16 vCPUs (AMD EPYC), summing to 8.9 min.", "r²SCAN+rVV10 single point, 11 runs: from 16 s (30 atoms, 12 k-points, cell with vacuum) to 4.7 min (80 atoms, 40 k-points, cell with vacuum) on 16 vCPUs (AMD EPYC), summing to 12 min.", "r²SCAN+rVV10 single point, 3 runs: from 17 s (10 atoms, 112 k-points) to 38 s (30 atoms, 6 k-points, cell with vacuum) on 4 vCPUs (AMD EPYC), summing to 73 s.", "r²SCAN+rVV10 single point with band energies (50 atoms, 12 k-points, bands at 14 k-points, cell with vacuum): 58 s on 16 vCPUs (AMD EPYC).", "r²SCAN+rVV10 single point with band energies (10 atoms, 75 k-points, bands at 1 k-point): 9 s on 4 vCPUs (AMD EPYC).", "HSE06 single point with band energies, 2 runs (10 atoms, 75 k-points): 22 s (bands at 1 k-point) and 29 s (bands at 3 k-points) on 16 vCPUs (AMD EPYC).", "HSE06 single point, 2 runs (6 k-points, cell with vacuum): 84 s (30 atoms) and 7.5 min (60 atoms) on 16 vCPUs (AMD EPYC).", "r²SCAN+rVV10 single point, 2 runs (30 atoms, cell with vacuum): 50 s (9 k-points) and 4.0 min (64 k-points) on 16 vCPUs (AMD EPYC).", "HSE06 single point (30 atoms, 9 k-points, cell with vacuum): 21 min on 16 vCPUs (AMD EPYC).", "Together these used 18 vCPU-hours.", "These runs were for 4 cuts of its faces together."]}}